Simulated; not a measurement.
{"material": "amorphous Ta₀.₈Sc₀.₂O₁.₆₇N₀.₄₂ on Si", "family": "amorphous insulators on silicon, germanium and other cubic channels", "design": {"channel": "Si", "host": "Ta", "guest": "Sc", "share": 0.2, "nitrogen": 0.2}, "what": "one periodic stack of amorphous Ta₀.₈Sc₀.₂O₁.₆₇N₀.₄₂ and Si(001), with two interfaces", "formula": "Sc7Ta29N18O72Si88", "method": "A stack is periodic, with two abrupt interfaces on Si(001), and has no native oxide, interlayer, hydrogen or fixed charge. The insulator has just enough extra anions to take the electrons of the faces' cut bonds. The insulator was melted and quenched between the faces by the learned potential PET-MAD, with every mass set to 25 u, under restraints that keep the channel whole, its back bonds free of anions, the anions apart and the film unpolarised. Then r²SCAN relaxed it for up to about eight steps at one k-point, with the channel's inner planes held, and lined up the two sides by the potentials at their atoms. The insulator's edges are medians over 6 cells of the glass alone, which PET-MAD quenched and r²SCAN relaxed. They are from PBE0 with 1/ε∞ of exact exchange, in one snapshot of PET-MAD's zero-point and 300 K vibrations. The channel's edges are HSE06's at r²SCAN's lattice, with the valence edge raised as spin–orbit coupling raises r²SCAN's. The code is our DFT code, but for the channel's lattice and spin–orbit shift and the glass's ε∞, which are VASP's.", "check_against_measurements": {"summary": "This method failed its check, against internal photoemission from one group on 12 channels and photoemission from seven groups on silicon. Between channels, a change in the insulator's conduction edge over the channel's valence edge was 0.68 eV off (root mean square), where 0.5 was allowed and predicting no change gives 0.70. A change of insulator was 0.69 eV off for electrons, against 0.64, and 0.87 for holes, against 0.92. Without silica, both were about twice as far off as predicting no change. Against internal photoemission, the conduction edges of insulators other than silica lay 0.5 eV too low on silicon, on average, and 0.5 eV too high on germanium. Barriers for holes were 0.7 eV too high on average, and Al₂O₃'s and HfO₂'s on silicon 0.9 to 2.3 eV too high. Nine of the alloy channels weren't compared, SiGe among them. The channel's gap, which the barrier for electrons subtracts, is unchecked, as are the density, the permittivity and the bonds.", "properties": {}}, "caveats": ["The potential feels no long-range field, and it sets where the ions near the interface end up, and so the interface's dipole. Melting eight pairs again in r²SCAN moved their mean barriers by up to 0.7 eV, and the standard errors leave that out.", "A stack has a gap if r²SCAN gives it over 0.3 eV at its one k-point. The others are averaged in, and the mean is unsound if they are the majority.", "By our own rule, a cell is partly crystallised if its cations' strongest Bragg peak is over half a perfect crystal's. Glassy ones have 0.15 to 0.4 of it, and some lie between.", "The hybrid's gaps of these glasses can miss those of real films by about 2 eV either way. Silica's is 9.9 eV against a measured 8.9 (Afanas'ev and Stesmans, 2000)."], "against_photoemission": "This very pair wasn't compared. In the check's Ta₂O₅ on Si, the barrier for holes is 0.53 eV above one group's measured value. Nitrogen moves the valence edge, and this design may miss by another amount.", "this_stack": {"electron_barrier_ev": 0.591, "hole_barrier_ev": 2.525, "r2scan_gap_at_one_k_point_ev": 0.823}, "mean_of_all_stacks": {"electron_barrier_ev": 0.423, "hole_barrier_ev": 2.696, "percent_with_a_gap": 90.0}, "partly_crystallised": false, "strongest_bragg_peak_of_the_cations": 0.222, "mean_atom_of_the_channel_faces": {"bonds_to_insulator_anions": 2.0, "bonds_to_insulator_cations": 0.062, "bonds_along_the_face": 0.0, "share_with_under_four_bonds": 0.0}, "largest_force_left_ev_angstrom": 0.124, "quench_ps": 13.8, "structure_from_learned_potential": {"lattice_angstrom": [[10.88, 0.0, 0.0], [0.0, 10.88, 0.0], [0.0, 0.0, 31.536]], "sites_fractional": [["Si", 0.9592, 0.9752, 0.4408], ["Si", 0.2824, 0.2734, 0.4292], ["Si", 0.0022, 0.4995, 0.428], ["Si", 0.2163, 0.6969, 0.4391], ["Si", 0.5266, 0.9946, 0.4295], ["Si", 0.7903, 0.3163, 0.439], ["Si", 0.4748, 0.4887, 0.4312], ["Si", 0.7448, 0.7669, 0.4236], ["Si", 0.13, 0.3724, 0.3872], ["Si", 0.3905, 0.1254, 0.3902], ["Si", 0.1228, 0.8706, 0.3996], ["Si", 0.3612, 0.6208, 0.3873], ["Si", 0.6316, 0.3857, 0.3913], ["Si", 0.8714, 0.1376, 0.397], ["Si", 0.6223, 0.877, 0.378], ["Si", 0.874, 0.6257, 0.3875], ["Si", 0.9994, 0.2456, 0.3474], ["Si", 0.2501, 0.9981, 0.3505], ["Si", 0.0028, 0.7566, 0.3475], ["Si", 0.2473, 0.4967, 0.3429], ["Si", 0.5084, 0.2544, 0.3464], ["Si", 0.7579, 0.0109, 0.3452], ["Si", 0.4911, 0.7438, 0.3436], ["Si", 0.7498, 0.5031, 0.3445], ["Si", 0.125, 0.125, 0.3019], ["Si", 0.375, 0.375, 0.3019], ["Si", 0.125, 0.625, 0.3019], ["Si", 0.375, 0.875, 0.3019], ["Si", 0.625, 0.125, 0.3019], ["Si", 0.875, 0.375, 0.3019], ["Si", 0.625, 0.625, 0.3019], ["Si", 0.875, 0.875, 0.3019], ["Si", 0.0, 0.0, 0.2587], ["Si", 0.25, 0.25, 0.2587], ["Si", 0.0, 0.5, 0.2587], ["Si", 0.25, 0.75, 0.2587], ["Si", 0.5, 0.0, 0.2587], ["Si", 0.75, 0.25, 0.2587], ["Si", 0.5, 0.5, 0.2587], ["Si", 0.75, 0.75, 0.2587], ["Si", 0.125, 0.375, 0.2156], ["Si", 0.375, 0.125, 0.2156], ["Si", 0.125, 0.875, 0.2156], ["Si", 0.375, 0.625, 0.2156], ["Si", 0.625, 0.375, 0.2156], ["Si", 0.875, 0.125, 0.2156], ["Si", 0.625, 0.875, 0.2156], ["Si", 0.875, 0.625, 0.2156], ["Si", 0.0, 0.25, 0.1725], ["Si", 0.25, 0.0, 0.1725], ["Si", 0.0, 0.75, 0.1725], ["Si", 0.25, 0.5, 0.1725], ["Si", 0.5, 0.25, 0.1725], ["Si", 0.75, 0.0, 0.1725], ["Si", 0.5, 0.75, 0.1725], ["Si", 0.75, 0.5, 0.1725], ["Si", 0.125, 0.125, 0.1294], ["Si", 0.375, 0.375, 0.1294], ["Si", 0.125, 0.625, 0.1294], ["Si", 0.375, 0.875, 0.1294], ["Si", 0.625, 0.125, 0.1294], ["Si", 0.875, 0.375, 0.1294], ["Si", 0.625, 0.625, 0.1294], ["Si", 0.875, 0.875, 0.1294], ["Si", 0.0042, 0.0006, 0.0858], ["Si", 0.2453, 0.2525, 0.0852], ["Si", 0.9992, 0.5042, 0.0852], ["Si", 0.2507, 0.7478, 0.0862], ["Si", 0.4993, 0.0039, 0.0866], ["Si", 0.7534, 0.2444, 0.0868], ["Si", 0.5038, 0.4994, 0.0868], ["Si", 0.7495, 0.7489, 0.0858], ["Si", 0.1302, 0.3886, 0.0409], ["Si", 0.3699, 0.1239, 0.0431], ["Si", 0.1252, 0.8706, 0.0428], ["Si", 0.3852, 0.6301, 0.044], ["Si", 0.626, 0.3667, 0.0456], ["Si", 0.8853, 0.1307, 0.0421], ["Si", 0.6287, 0.8825, 0.0446], ["Si", 0.874, 0.6271, 0.0409], ["Si", 0.987, 0.283, 0.9995], ["Si", 0.2716, 0.9736, 0.0008], ["Si", 0.9857, 0.7683, 0.9971], ["Si", 0.2861, 0.4911, 0.9994], ["Si", 0.4765, 0.2691, 0.0029], ["Si", 0.7794, 0.9803, 0.0032], ["Si", 0.4867, 0.7788, 0.002], ["Si", 0.7617, 0.4753, 0.0029], ["Ta", 0.4146, 0.1315, 0.6506], ["N", 0.265, 0.5122, 0.6355], ["Ta", 0.8732, 0.8324, 0.8031], ["N", 0.5721, 0.4369, 0.6809], ["O", 0.1823, 0.7552, 0.7725], ["O", 0.9633, 0.0824, 0.5967], ["Ta", 0.2148, 0.3421, 0.6198], ["Ta", 0.9462, 0.5135, 0.7498], ["O", 0.3359, 0.4351, 0.7222], ["O", 0.3201, 0.7589, 0.5943], ["O", 0.3788, 0.3764, 0.9901], ["N", 0.5206, 0.8049, 0.5401], ["O", 0.5175, 0.2084, 0.9578], ["N", 0.3687, 0.9452, 0.6464], ["O", 0.9355, 0.3723, 0.8803], ["Ta", 0.3247, 0.1457, 0.824], ["O", 0.5144, 0.6105, 0.6294], ["O", 0.8275, 0.898, 0.5598], ["Ta", 0.6421, 0.43, 0.7371], ["O", 0.174, 0.1572, 0.8695], ["O", 0.9484, 0.6907, 0.7517], ["Ta", 0.5581, 0.1972, 0.8999], ["O", 0.6077, 0.3357, 0.5685], ["O", 0.7083, 0.8059, 0.7891], ["O", 0.6528, 0.0403, 0.8773], ["O", 0.2571, 0.9724, 0.8185], ["O", 0.7189, 0.048, 0.741], ["Ta", 0.48, 0.7454, 0.4868], ["O", 0.5132, 0.5719, 0.4725], ["Ta", 0.6512, 0.6988, 0.6447], ["O", 0.8014, 0.0313, 0.6592], ["Sc", 0.188, 0.1378, 0.7166], ["O", 0.7313, 0.027, 0.9569], ["O", 0.6623, 0.7072, 0.7026], ["O", 0.8442, 0.8727, 0.4403], ["Ta", 0.3349, 0.8596, 0.6961], ["O", 0.6927, 0.0771, 0.5401], ["N", 0.9649, 0.931, 0.763], ["Ta", 0.6105, 0.2208, 0.5252], ["O", 0.3797, 0.3788, 0.4466], ["O", 0.8518, 0.506, 0.8015], ["O", 0.5408, 0.3459, 0.8746], ["Sc", 0.524, 0.9697, 0.8363], ["O", 0.3827, 0.1102, 0.7119], ["O", 0.9624, 0.0144, 0.9135], ["N", 0.2373, 0.2092, 0.6566], ["O", 0.6134, 0.8517, 0.6214], ["O", 0.5157, 0.0599, 0.5996], ["O", 0.4546, 0.8019, 0.8141], ["O", 0.7036, 0.2859, 0.4814], ["N", 0.8775, 0.3816, 0.9791], ["Ta", 0.6161, 0.3096, 0.6335], ["O", 0.1953, 0.9505, 0.7213], ["O", 0.1036, 0.5991, 0.4506], ["N", 0.6814, 0.5015, 0.9567], ["O", 0.9842, 0.1427, 0.7007], ["Ta", 0.8084, 0.3923, 0.921], ["N", 0.2443, 0.7661, 0.8771], ["Sc", 0.5621, 0.7421, 0.7574], ["O", 0.9845, 0.5351, 0.6875], ["Ta", 0.2604, 0.4119, 0.7757], ["Ta", 0.1727, 0.7037, 0.6181], ["O", 0.9508, 0.713, 0.837], ["O", 0.6659, 0.767, 0.4696], ["O", 0.0825, 0.8371, 0.5867], ["N", 0.0523, 0.7254, 0.952], ["O", 0.0945, 0.5463, 0.8785], ["Ta", 0.7908, 0.9603, 0.9035], ["O", 0.8784, 0.874, 0.9883], ["O", 0.036, 0.3515, 0.6237], ["O", 0.7373, 0.1927, 0.6117], ["O", 0.5516, 0.7271, 0.9595], ["N", 0.5877, 0.2829, 0.7594], ["N", 0.5752, 0.1778, 0.6743], ["O", 0.1249, 0.0613, 0.5341], ["N", 0.799, 0.5617, 0.8903], ["N", 0.4662, 0.0848, 0.7915], ["O", 0.3014, 0.7151, 0.4818], ["N", 0.1746, 0.7531, 0.6755], ["O", 0.8495, 0.9492, 0.8452], ["Ta", 0.8738, 0.0114, 0.7125], ["O", 0.2157, 0.0248, 0.9549], ["Ta", 0.4051, 0.5276, 0.6737], ["O", 0.4336, 0.3015, 0.6233], ["O", 0.3393, 0.995, 0.5485], ["Ta", 0.6499, 0.639, 0.9182], ["Sc", 0.9011, 0.2019, 0.6395], ["O", 0.5375, 0.5998, 0.8775], ["Ta", 0.9261, 0.5057, 0.6348], ["N", 0.9045, 0.408, 0.4534], ["Sc", 0.483, 0.4789, 0.8325], ["Ta", 0.2792, 0.8033, 0.8205], ["Ta", 0.5566, 0.1245, 0.7386], ["Ta", 0.2714, 0.1487, 0.5262], ["O", 0.445, 0.1913, 0.5138], ["O", 0.6318, 0.0414, 0.4623], ["O", 0.0405, 0.5933, 0.6004], ["O", 0.2405, 0.2803, 0.5633], ["Ta", 0.4349, 0.8974, 0.5839], ["O", 0.7994, 0.6283, 0.625], ["O", 0.2271, 0.2017, 0.4714], ["O", 0.3777, 0.8746, 0.9871], ["N", 0.0895, 0.4496, 0.772], ["O", 0.3287, 0.5487, 0.8045], ["O", 0.3554, 0.3272, 0.8224], ["O", 0.7358, 0.2417, 0.9101], ["Sc", 0.7429, 0.9325, 0.4997], ["Ta", 0.1677, 0.6558, 0.9162], ["O", 0.4747, 0.887, 0.7306], ["O", 0.8135, 0.4096, 0.7288], ["Ta", 0.0665, 0.8097, 0.7265], ["O", 0.4439, 0.8904, 0.4545], ["N", 0.4256, 0.1045, 0.8733], ["Ta", 0.9944, 0.9616, 0.5582], ["O", 0.2643, 0.5544, 0.9533], ["O", 0.5757, 0.55, 0.7759], ["O", 0.9461, 0.8656, 0.686], ["O", 0.7386, 0.801, 0.9075], ["O", 0.0564, 0.2308, 0.9556], ["Sc", 0.7114, 0.0105, 0.6023], ["O", 0.2244, 0.2227, 0.7707], ["Ta", 0.9321, 0.5383, 0.8538], ["O", 0.4002, 0.6802, 0.7017], ["O", 0.939, 0.9875, 0.494], ["O", 0.8004, 0.3835, 0.64], ["Ta", 0.1054, 0.1053, 0.9191]]}, "structure_after_r2scan": {"lattice_angstrom": [[10.88, 0.0, 0.0], [0.0, 10.88, 0.0], [0.0, 0.0, 31.536]], "sites_fractional": [["Si", 0.952, 0.9782, 0.4366], ["Si", 0.2767, 0.2738, 0.4271], ["Si", 0.9995, 0.4987, 0.4268], ["Si", 0.2117, 0.6953, 0.4368], ["Si", 0.5201, 0.9929, 0.4294], ["Si", 0.7906, 0.3122, 0.4371], ["Si", 0.4712, 0.4852, 0.4283], ["Si", 0.7422, 0.7648, 0.4216], ["Si", 0.1272, 0.3736, 0.3859], ["Si", 0.386, 0.1241, 0.3901], ["Si", 0.1197, 0.8704, 0.3994], ["Si", 0.3583, 0.6209, 0.3862], ["Si", 0.6302, 0.3834, 0.391], ["Si", 0.8684, 0.1382, 0.3944], ["Si", 0.62, 0.8793, 0.3779], ["Si", 0.8709, 0.6238, 0.3867], ["Si", 0.9989, 0.2455, 0.346], ["Si", 0.2484, 0.9963, 0.3499], ["Si", 0.0002, 0.7551, 0.3471], ["Si", 0.2462, 0.4953, 0.3418], ["Si", 0.5071, 0.2524, 0.3463], ["Si", 0.757, 0.01, 0.3441], ["Si", 0.4905, 0.744, 0.3433], ["Si", 0.7475, 0.5011, 0.344], ["Si", 0.125, 0.125, 0.3019], ["Si", 0.375, 0.375, 0.3019], ["Si", 0.125, 0.625, 0.3019], ["Si", 0.375, 0.875, 0.3019], ["Si", 0.625, 0.125, 0.3019], ["Si", 0.875, 0.375, 0.3019], ["Si", 0.625, 0.625, 0.3019], ["Si", 0.875, 0.875, 0.3019], ["Si", 0.0, 0.0, 0.2587], ["Si", 0.25, 0.25, 0.2587], ["Si", 0.0, 0.5, 0.2587], ["Si", 0.25, 0.75, 0.2587], ["Si", 0.5, 0.0, 0.2587], ["Si", 0.75, 0.25, 0.2587], ["Si", 0.5, 0.5, 0.2587], ["Si", 0.75, 0.75, 0.2587], ["Si", 0.125, 0.375, 0.2156], ["Si", 0.375, 0.125, 0.2156], ["Si", 0.125, 0.875, 0.2156], ["Si", 0.375, 0.625, 0.2156], ["Si", 0.625, 0.375, 0.2156], ["Si", 0.875, 0.125, 0.2156], ["Si", 0.625, 0.875, 0.2156], ["Si", 0.875, 0.625, 0.2156], ["Si", 0.0, 0.25, 0.1725], ["Si", 0.25, 0.0, 0.1725], ["Si", 0.0, 0.75, 0.1725], ["Si", 0.25, 0.5, 0.1725], ["Si", 0.5, 0.25, 0.1725], ["Si", 0.75, 0.0, 0.1725], ["Si", 0.5, 0.75, 0.1725], ["Si", 0.75, 0.5, 0.1725], ["Si", 0.125, 0.125, 0.1294], ["Si", 0.375, 0.375, 0.1294], ["Si", 0.125, 0.625, 0.1294], ["Si", 0.375, 0.875, 0.1294], ["Si", 0.625, 0.125, 0.1294], ["Si", 0.875, 0.375, 0.1294], ["Si", 0.625, 0.625, 0.1294], ["Si", 0.875, 0.875, 0.1294], ["Si", 0.003, 0.9995, 0.0851], ["Si", 0.2475, 0.2501, 0.0858], ["Si", 0.9996, 0.5045, 0.085], ["Si", 0.2499, 0.7467, 0.0857], ["Si", 0.5006, 0.0019, 0.0865], ["Si", 0.754, 0.2423, 0.0863], ["Si", 0.5046, 0.4971, 0.087], ["Si", 0.7502, 0.7484, 0.086], ["Si", 0.1309, 0.3844, 0.0422], ["Si", 0.3704, 0.1206, 0.0431], ["Si", 0.1217, 0.8683, 0.0414], ["Si", 0.3847, 0.6256, 0.0441], ["Si", 0.6235, 0.362, 0.0451], ["Si", 0.8822, 0.1256, 0.0398], ["Si", 0.6264, 0.8768, 0.0441], ["Si", 0.8727, 0.6277, 0.0402], ["Si", 0.9906, 0.2793, 1.0], ["Si", 0.274, 0.9679, 0.0013], ["Si", 0.9798, 0.7685, 0.9948], ["Si", 0.2861, 0.4837, 0.0008], ["Si", 0.4751, 0.2624, 0.001], ["Si", 0.7702, 0.976, 0.0009], ["Si", 0.487, 0.7705, 0.001], ["Si", 0.7625, 0.4716, 0.0045], ["Ta", 0.4028, 0.0769, 0.6478], ["N", 0.2909, 0.4499, 0.6406], ["Ta", 0.866, 0.8131, 0.8039], ["N", 0.5704, 0.4067, 0.6716], ["O", 0.1742, 0.7249, 0.7792], ["O", 0.9622, 0.1174, 0.5775], ["Ta", 0.2294, 0.2981, 0.6198], ["Ta", 0.9521, 0.4732, 0.7479], ["O", 0.3763, 0.4094, 0.7267], ["O", 0.2798, 0.7268, 0.5875], ["O", 0.3785, 0.371, 0.9879], ["N", 0.5107, 0.7769, 0.5411], ["O", 0.5128, 0.1963, 0.9562], ["N", 0.3451, 0.891, 0.6442], ["O", 0.9422, 0.3565, 0.8868], ["Ta", 0.3459, 0.1119, 0.8257], ["O", 0.5021, 0.6239, 0.6355], ["O", 0.8347, 0.8892, 0.5536], ["Ta", 0.6341, 0.3956, 0.7332], ["O", 0.1934, 0.1444, 0.8714], ["O", 0.9509, 0.6481, 0.751], ["Ta", 0.5764, 0.1636, 0.9015], ["O", 0.6041, 0.2941, 0.5643], ["O", 0.6933, 0.804, 0.7954], ["O", 0.6814, 0.0222, 0.8746], ["O", 0.2527, 0.9563, 0.8165], ["O", 0.7259, 0.0078, 0.7276], ["Ta", 0.4763, 0.7348, 0.4848], ["O", 0.5124, 0.5654, 0.4702], ["Ta", 0.6652, 0.6569, 0.6515], ["O", 0.8493, 0.9992, 0.6461], ["Sc", 0.184, 0.1005, 0.7189], ["O", 0.7135, 0.012, 0.9539], ["O", 0.6725, 0.6374, 0.7101], ["O", 0.8436, 0.8679, 0.4392], ["Ta", 0.342, 0.8367, 0.7004], ["O", 0.6783, 0.0532, 0.541], ["N", 0.9554, 0.8946, 0.7592], ["Ta", 0.6051, 0.1896, 0.5169], ["O", 0.3756, 0.3771, 0.4447], ["O", 0.8846, 0.448, 0.8033], ["O", 0.5594, 0.306, 0.8725], ["Sc", 0.5573, 0.9334, 0.8323], ["O", 0.3761, 0.0353, 0.7094], ["O", 0.969, 0.0128, 0.9155], ["N", 0.2373, 0.1658, 0.6583], ["O", 0.6783, 0.8169, 0.6381], ["O", 0.5185, 0.983, 0.6047], ["O", 0.4507, 0.7786, 0.8117], ["O", 0.7095, 0.2725, 0.48], ["N", 0.8791, 0.3786, 0.9815], ["Ta", 0.5993, 0.2691, 0.6279], ["O", 0.1923, 0.9131, 0.726], ["O", 0.1004, 0.598, 0.4494], ["N", 0.6814, 0.4914, 0.9578], ["O", 0.9921, 0.1084, 0.6998], ["Ta", 0.8068, 0.3777, 0.9238], ["N", 0.2473, 0.7599, 0.8798], ["Sc", 0.5584, 0.7064, 0.7578], ["O", 0.974, 0.5001, 0.685], ["Ta", 0.2754, 0.3762, 0.7738], ["Ta", 0.1416, 0.7373, 0.6214], ["O", 0.9368, 0.6826, 0.8335], ["O", 0.6622, 0.7644, 0.4676], ["O", 0.0678, 0.8759, 0.5936], ["N", 0.0422, 0.7244, 0.9489], ["O", 0.0948, 0.54, 0.8786], ["Ta", 0.8062, 0.9368, 0.9064], ["O", 0.8704, 0.8724, 0.9813], ["O", 0.0518, 0.3306, 0.6218], ["O", 0.7228, 0.1533, 0.6159], ["O", 0.5496, 0.7173, 0.9582], ["N", 0.5941, 0.2387, 0.7488], ["N", 0.5511, 0.1412, 0.6716], ["O", 0.134, 0.013, 0.5175], ["N", 0.7872, 0.5361, 0.8869], ["N", 0.4828, 0.047, 0.7892], ["O", 0.2991, 0.7106, 0.4794], ["N", 0.1851, 0.7177, 0.6812], ["O", 0.8721, 0.9231, 0.8479], ["Ta", 0.8864, 0.9711, 0.7048], ["O", 0.2205, 0.0202, 0.9555], ["Ta", 0.4133, 0.5111, 0.6758], ["O", 0.4243, 0.228, 0.6111], ["O", 0.3308, 0.984, 0.5524], ["Ta", 0.6462, 0.6212, 0.9176], ["Sc", 0.9042, 0.1788, 0.6344], ["O", 0.5287, 0.5732, 0.8795], ["Ta", 0.9349, 0.4731, 0.6309], ["N", 0.9038, 0.404, 0.4517], ["Sc", 0.487, 0.4472, 0.8344], ["Ta", 0.2783, 0.7881, 0.8226], ["Ta", 0.559, 0.0719, 0.733], ["Ta", 0.2647, 0.1296, 0.52], ["O", 0.435, 0.1649, 0.5076], ["O", 0.6224, 0.0458, 0.4636], ["O", 0.0469, 0.601, 0.6067], ["O", 0.2236, 0.2447, 0.5603], ["Ta", 0.4063, 0.8591, 0.5806], ["O", 0.7953, 0.5813, 0.6218], ["O", 0.2154, 0.2053, 0.4688], ["O", 0.3785, 0.868, 0.9868], ["N", 0.1093, 0.413, 0.7581], ["O", 0.328, 0.5087, 0.8082], ["O", 0.3737, 0.2896, 0.8214], ["O", 0.7456, 0.2214, 0.9165], ["Sc", 0.743, 0.9256, 0.4969], ["Ta", 0.1645, 0.6496, 0.9172], ["O", 0.5086, 0.8591, 0.725], ["O", 0.8048, 0.3823, 0.7288], ["Ta", 0.0734, 0.7664, 0.7286], ["O", 0.4427, 0.8874, 0.4556], ["N", 0.4495, 0.062, 0.8719], ["Ta", 0.9907, 0.9751, 0.5503], ["O", 0.2567, 0.5509, 0.9557], ["O", 0.5795, 0.5046, 0.7787], ["O", 0.9615, 0.8204, 0.6825], ["O", 0.7391, 0.78, 0.9059], ["O", 0.0655, 0.2321, 0.9566], ["Sc", 0.7122, 0.9686, 0.602], ["O", 0.2437, 0.1904, 0.7689], ["Ta", 0.9329, 0.514, 0.8555], ["O", 0.4028, 0.6595, 0.7136], ["O", 0.9223, 0.0064, 0.4887], ["O", 0.8141, 0.3458, 0.6349], ["Ta", 0.113, 0.1044, 0.9202]]}, "definitions": "The barrier for holes is the channel's valence edge less the insulator's, and that for electrons is the insulator's conduction edge less the channel's. By our own rule, the glass's valence edge passes over one filled level for every 20 anions, which in oxides usually puts it 0.2 to 0.7 eV under the highest, and with nitrogen can put it further. Its conduction edge passes over up to as many empty levels that are spread over fewer than ten atoms.", "run_times": ["r²SCAN and HSE06 on the channel's crystal in our DFT code (8 atoms): 26 s on 16 vCPUs (Intel Xeon).", "melt, quench and vibrations of the glass with PET-MAD, 6 runs (96 atoms): 1,120 to 2,317 s each on 4 vCPUs (AMD EPYC, Intel Xeon).", "r²SCAN relaxation of the glass in our DFT code, 6 runs (96 atoms): 196 to 384 s each on 16 vCPUs (AMD EPYC, Intel Xeon).", "levels of the glass in our DFT code, once with HSE06 and twice with dielectric-dependent PBE0, 6 runs (96 atoms): 262 to 320 s each on 16 vCPUs (AMD EPYC, Intel Xeon).", "melt and quench of the insulator on the channel with PET-MAD, 10 runs (214 atoms): 662 to 1,153 s each on 16 vCPUs (AMD EPYC, Intel Xeon).", "r²SCAN relaxation of the stack in our DFT code, 10 runs (214 atoms): 136 to 565 s each on 16 vCPUs (AMD EPYC, Intel Xeon)."]}